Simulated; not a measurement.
{"property": "migration barrier of a dopant or an impurity", "host": "SiGe", "host_structure": "ordered zinc-blende", "guest": "Fe", "defect": "interstitial Fe", "charge": 1, "unpaired_electrons": 3, "choice_of_charge": "A rough first look in r²SCAN tried the charges +2, +1 and 0. This one was taken as the lowest of those over part of the gap. It needn't be the stable one at a given Fermi level.", "definition": "The highest point of the lowest path that was found on which the guest can travel without end in at least one direction, counted from the defect's lowest form (a form is a relaxed local minimum), at a fixed charge and spin. As for diffusion in equilibrium, the path needn't pass through that form, though a guest that starts there has to get out of it first. The guest may take a host atom's site while that atom stays beside it (within 3.3 Å for the lowest form, unless the path has a lower one, and about 4.7 Å on the way, or 0.3 Å more in the larger cell). It leaves out the energy to form the defect, and any trapping at others.", "method": "Plane-wave PAW DFT in our DFT code, on the host's r²SCAN lattice, with the supercell fixed and all atoms free. Forms were relaxed from many starts and joined by climbing-image elastic bands, in r²SCAN at 420 eV, in 64 sites with 2×2×2 k-points. The search then went on from its low forms and hops in 216 sites with one mean-value k-point. In all it took 97 relaxations and 45 bands in r²SCAN. r²SCAN's barrier is from single points on the deciding structures, at 520 eV with 2×2×2 k-points. HSE06's adds to each of those the change from r²SCAN to HSE06 in the 64-site cell, where both relaxed the forms and the bands. HSE06 had no search of its own. The number of unpaired electrons was held, and a path on which it changes could be lower. A charged cell has a uniform background, and no correction, which would nearly cancel in a barrier. There is no zero-point, thermal, spin–orbit or added dispersion term.", "known_errors": "Against measured barriers of interstitials, r²SCAN missed 13 in covalent semiconductors, mostly silicon, by 0.11 eV on average (at worst 0.75 too low); 5 of H, Li and He in TiO₂, SnO₂ and In₂O₃ by 0.42 eV on average (at worst 1.15 too low); and 10 loosely measured ones, most in nitrides, by 0.43 eV on average (at worst 1.15 too low). HSE06 did about as well. None was of a halogen or in HfO₂, ZrO₂ or Al₂O₃, and a measured barrier can include trapping or be along a harder direction. The search can miss a lower form or path. A second one, with other random starts and twice the effort, moved 3 of 97 barriers by over 0.1 eV. VASP, on the same structures, came within 0.02 eV of 18 r²SCAN barriers of closed-shell defects in hosts with a gap, on average, and 0.11 at worst.", "doubts": ["Some of these results are doubtful; see the notes after them."], "migration_barrier_eV": {"r2SCAN": 0.61, "HSE06": 0.65}, "r2SCAN_barrier_is_for_travel": "in all three dimensions", "directions": {"about": "These are r²SCAN's as relaxed, and those by extent count from form A. Directions and planes are in the conventional cell, and stand for their equivalents, which together may span more dimensions than one path does. All but the lowest had a lighter search, and so are upper bounds.", "r2SCAN_barriers_by_extent_of_travel_eV": {"in all three dimensions": 0.61}}, "path": {"about": "Structures and energies here are r²SCAN's as relaxed, before the final single points, and energies count from form A. A letter stands for all of a form's copies by symmetry, and a hop may be taken either way. Up to five of the lowest forms are listed, with those on the path. Other atoms than those named may lie well off their sites.", "forms": {"A": {"r2SCAN_energy_eV": 0.0, "is": "Fe between the sites. Nearest to the guest are 4 Si at 2.43 to 2.46 Å and 6 Ge at 2.69 to 2.89 Å."}, "B": {"r2SCAN_energy_eV": 0.32, "is": "Fe between the sites. Nearest to the guest are 4 Ge at 2.48 to 2.50 Å and 6 Si at 2.71 to 2.87 Å."}, "C": {"r2SCAN_energy_eV": 0.4, "is": "Fe between the sites. Nearest to the guest are 3 Si at 2.37 Å and 3 Ge at 2.42 Å."}}, "hops": [{"hop": 1, "between": ["A", "C"], "largest_moves": "Fe by 1.2 Å", "r2SCAN_energies_along_it_eV": [0.04, 0.0, 0.2, 0.57, 0.38]}, {"hop": 2, "between": ["B", "C"], "largest_moves": "Fe by 1.2 Å", "r2SCAN_energies_along_it_eV": [0.32, 0.4, 0.61, 0.47, 0.38], "is_the_highest": true, "its_moments_or_occupations_change_on_the_way": true}], "a_sequence_of_hops_that_repeats": [1, 2, 2, 1], "at_the_highest_saddle": "Nearest to the guest are 1 Ge at 2.28 Å, 2 Si at 2.40 to 2.42 Å, 2 Ge at 2.51 Å and 1 Si at 2.67 Å."}, "r2SCAN_as_relaxed_by_sites_in_the_supercell_eV": {"64": 0.61, "216": 0.61, "64, for the larger cell's form and saddle": 0.62}, "structures": {"about": "The cells are the host's r²SCAN ones. The atoms are those within 4.5 Å of the guest, in Å from it, as r²SCAN relaxed them. The saddle needn't lie beside the lowest form.", "space_group": "F-43m (216)", "conventional_cell_ang": [[5.545, 0.0, 0.0], [0.0, 5.545, 0.0], [0.0, 0.0, 5.545]], "supercell_ang": [[0.0, 0.0, 16.635], [16.635, 0.0, 0.0], [0.0, 16.635, 0.0]], "lowest_form": ["Fe 0.00 0.00 0.00", "Si 1.31 1.45 1.44", "Si -1.46 -1.36 1.40", "Si -1.46 1.41 -1.37", "Si 1.35 -1.45 -1.46", "Ge 2.69 -0.01 -0.01", "Ge -0.05 -2.80 -0.01", "Ge -0.05 -0.01 -2.80", "Ge -0.07 0.02 2.83", "Ge -0.07 2.84 0.02", "Ge -2.89 0.02 0.01"], "highest_saddle": ["Fe 0.00 0.00 0.00", "Ge 1.02 1.00 -1.78", "Si -0.47 2.35 -0.16", "Si 2.37 -0.48 -0.16", "Ge -1.95 0.97 1.25", "Ge 0.98 -1.96 1.24", "Si -0.44 -0.46 2.60", "Ge -1.82 -1.83 -1.54", "Si -0.45 -0.47 -3.00", "Si -3.26 -0.46 -0.17", "Si -0.45 -3.28 -0.17", "Ge 0.94 3.71 1.22", "Ge 3.72 0.93 1.22", "Si 2.33 2.32 2.60", "Ge 0.95 0.93 3.98", "Ge -1.83 3.71 -1.59", "Ge 3.72 -1.85 -1.59"]}, "notes_on_the_results": {"doubts": ["The search reached its limit of time before it had tried every likely hop, so a lower path is likelier than usual."]}, "warnings_in_any_run_including_those_set_aside": {"cutoff_below_recommended": "The cutoff of 420 eV is below the recommended 500 eV.", "changed_orbitals": "An atom's p, d or f electrons moved to other orbitals or atoms between two SCF runs.", "neb_electronic_states": "The barrier may be based on energies from two different electronic states.", "neb_end_point": "The first end point has a residual force of 0.103 eV/Å, so the barrier from this end point is underestimated."}, "run_times": ["a first look at one charge, with several r²SCAN relaxations side by side, in our DFT code (65 atoms): 1,616 s on 16 vCPUs (AMD EPYC).", "a stretch of the search, which is many r²SCAN relaxations and elastic bands, in our DFT code, 11 runs (65 atoms): 2,609 to 10,568 s each on 16 vCPUs (AMD EPYC, Intel Xeon).", "r²SCAN single point, in our DFT code, 4 runs (65 atoms): 60 to 131 s each on 16 vCPUs (AMD EPYC).", "a stretch of the search, which is many r²SCAN relaxations and elastic bands, in our DFT code, 3 runs (217 atoms): 3,543 to 8,444 s each on 32 vCPUs (AMD EPYC).", "r²SCAN single point, at the higher cutoff and on the finer mesh, in our DFT code, 3 runs (217 atoms): 664 to 1,299 s each on 16 vCPUs (AMD EPYC).", "relaxations in r²SCAN and then in HSE06, in our DFT code (65 atoms): 1,200 s on 16 vCPUs (AMD EPYC).", "elastic bands in r²SCAN and then in HSE06, with their ends' relaxations, in our DFT code, 4 runs (65 atoms): 1,525 to 3,612 s each on 32 vCPUs (AMD EPYC, Intel Xeon).", "HSE06 single point, in our DFT code (65 atoms): 673 s on 16 vCPUs (AMD EPYC)."]}